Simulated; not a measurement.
{"formula": "Na2Ga2GeS6", "space_group": "Fdd2", "property": "refractive index and optical absorption", "method": {"name": "r²SCAN by independent particles, moved to HSE06's gap, without excitons, local fields, phonons or spin–orbit coupling", "program": "dft", "known_error": "In our tests on 54 crystals with direct gaps over 1.2 eV, it missed the refractive index measured below the gap by 3% on average, while Abbe numbers were about a quarter too high, and absorption near the edge was often only half the measured."}, "notes": ["The onsets share the error of HSE06's gap. In our tests on 150 semiconductors to which it gave 1 to 4 eV, HSE06 missed the measured gap by 0.3 eV on average, and was up to about 1 eV too narrow in ionic ones.", "The remaining notes are on the crystal's structure and ground state.", "The gap in r²SCAN is typically 20 to 30% too narrow, by our tests."], "values": {"refractive_index_at_long_wavelengths": 2.12, "electronic_permittivity": 4.49, "refractive_index_at_589_nm": 2.2, "refractive_index_at_589_nm_by_polarisation": {"along a": 2.21, "along b": 2.2, "along c": 2.19}, "birefringence_at_long_wavelengths": 0.019, "birefringence_at_589_nm": 0.022, "abbe_number": 19, "onset_of_direct_absorption_at_1_per_μm_eV": 4.02, "onset_above_band_gap_eV": 0.15, "onset_of_direct_absorption_at_10_per_μm_eV": 4.2, "direct_absorption_at_589_nm_per_μm": 0, "efficiency_of_an_ideal_solar_cell_0.5_μm_thick_by_direct_absorption_percent": 0.0}, "structure": {"cell": {"a": 12.588, "b": 22.667, "c": 7.322}, "sites": [["Na", "16b", 0.0834, 0.2049, 0], ["Ga", "16b", 0.1092, 0.1171, 0.538], ["Ge", "8a", 0, 0, 0.2536], ["S", "16b", 0.0502, 0.4251, 0.5806], ["S", "16b", 0.0643, 0.3612, 0.0689], ["S", "16b", 0.1109, 0.2735, 0.6763]], "relaxed_in": "r²SCAN", "starting_structure": "a measured one from the Crystallography Open Database"}, "ground_state": {"method": "r²SCAN", "program": "dft", "energy_above_hull_meV_per_atom": 0, "magnetic_order": "none"}, "notes_on_the_results": {"notes": ["Every transition is moved up by 0.61 eV, which makes the least direct gap 3.86 eV, as in HSE06. That is also its band gap.", "The transition across r²SCAN's least direct gap, at Γ, is weak: its Kane energy 2|p|²/m is 0.78 eV, as a mean over polarisations (0.00 along a, 0.00 along b and 2.3 along c). The first transition at that point whose mean Kane energy is 1 eV or more lies 0.12 eV higher.", "Some polarisation reaches 1 per μm at 3.98 eV, and at 4.07 eV all of them do, a spread of 0.09 eV. By axis, it is first reached at 4.07 eV along a, 3.99 eV along b and 3.98 eV along c.", "Up to 11 eV, the mean ε₂, smoothed, has a peak of 8.4 at 7.4 eV."]}, "run_times": {"this_property": ["HSE06 single point with band energies (22 atoms, 15 k-points, bands at 5 k-points): 40 s on 16 vCPUs (AMD EPYC).", "r²SCAN single point with independent-particle optics, 2 runs (22 atoms, 48 k-points): 42 s (1 k-point for the optics, 43 empty bands) and 8.3 min (96 empty bands) on 4 vCPUs (AMD EPYC).", "Together these used 47 vCPU-minutes."]}}